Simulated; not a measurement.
{"formula": "MnCoNiZn", "space_group": "F-43m", "property": "relaxed structure and formation energy", "method": {"name": "r²SCAN", "program": "dft", "known_error": "On magnetic metals in our tests, it missed measured formation enthalpies by 0.08 eV per atom and volumes by 2% on average. Its competing phases and elements may have used any of our builds. Put on one zero, their energies agreed within 0.13 meV per atom in nine of ten, but about one magnetic run in fifty ended in another state."}, "notes": ["A learned potential took the relaxation's first steps, and DFT finished it. No distortion of lower symmetry was looked for, except any that an order of spins or orbitals brings, so the crystal may be unstable against one.", "The hull is built from a list of measured and predicted phases of these elements, in the same method. Most of those were relaxed by a learned potential and then loosely by DFT, which in a few left the potential's cell as it was.", "In our tests the cohesive energies of 22 transition metals missed by 0.4 eV per atom on average, and a compound carries its elements' errors in proportion.", "The states at the Fermi level are averaged over about 0.1 eV.", "Our list of phases has no other structure of this formula, so none was compared.", "r²SCAN puts the magnetic metals Cr, Fe and Co too low in energy beside many of their compounds, so one that has been made can seem unstable, most of all where that element is among its competing phases. In our tests, the formation energies of CoSb, Co₂P, Zr₂Co, HfCo₂, FeGe, FeSi and Cr₃Si lay about 0.1 to 0.2 eV per atom above measured ones, but those of Pt's alloys with Cr or Fe (CrPt₃, FePt, FePt₃ and Fe₃Pt) lay about as far below.", "r²SCAN can give a metal moments that are too large, or that the real one lacks, and can choose the wrong order."], "structure": {"cell": {"a": 5.722}, "sites": [["Mn", "4a", 0, 0, 0], ["Co", "4c", 0.25, 0.25, 0.25], ["Ni", "4d", 0.75, 0.75, 0.75], ["Zn", "4b", 0.5, 0.5, 0.5]], "relaxed_in": "r²SCAN", "before_relaxation": {"source": "a calculated one from the Open Quantum Materials Database", "space_group": "F-43m", "cell": {"a": 5.712}, "sites": [["Mn", "4a", 0, 0, 0], ["Co", "4c", 0.25, 0.25, 0.25], ["Ni", "4d", 0.75, 0.75, 0.75], ["Zn", "4b", 0.5, 0.5, 0.5]]}}, "values": {"formation_energy_eV_per_atom": -0.153, "energy_above_hull_meV_per_atom": 70, "cohesive_energy_eV_per_atom": 3.67, "band_gap_eV": 0.0, "states_at_fermi_level_per_eV_per_atom": 0.58, "unenhanced_sommerfeld_coefficient_mJ_per_K2_per_mol_of_atoms": 1.36, "density_g_per_cm3": 8.44, "volume_Å3_per_atom": 11.71, "magnetic_order": "ferromagnetic", "kind_of_order_is_decided_in_this_method": true, "net_moment_μB_per_formula_unit": 4.83, "dimensions_of_bonding": 3, "is_polar": false, "nearest_neighbours_Å": {"Co–Zn": 2.48, "Mn–Co": 2.48, "Mn–Ni": 2.48}, "neighbours": {"Mn": "4 Co at 2.48 Å, 4 Ni at 2.48 Å and 6 Zn at 2.86 Å", "Co": "4 Mn at 2.48 Å, 4 Zn at 2.48 Å and 6 Ni at 2.86 Å", "Ni": "4 Mn at 2.48 Å, 4 Zn at 2.48 Å and 6 Co at 2.86 Å", "Zn": "4 Co at 2.48 Å, 4 Ni at 2.48 Å and 6 Mn at 2.86 Å"}, "lowest_mixture_of_other_formulas": [{"formula": "Mn8Co3Ni5", "space_group": "Pm-3m", "share_of_atoms": 0.308, "formation_energy_eV_per_atom": -0.282, "structure_is_from": "our own calculations"}, {"formula": "MnCo2", "space_group": "Cmmm", "share_of_atoms": 0.288, "formation_energy_eV_per_atom": -0.151, "structure_is_from": "our own calculations"}, {"formula": "NiZn", "space_group": "P4/mmm", "share_of_atoms": 0.225, "formation_energy_eV_per_atom": -0.254, "structure_is_from": "the Materials Project"}, {"formula": "Ni16Zn53", "space_group": "Cmce", "share_of_atoms": 0.179, "formation_energy_eV_per_atom": -0.201, "structure_is_from": "the Materials Project"}], "energy_above_that_mixture_meV_per_atom": 70}, "notes_on_the_results": {"notes": ["The formation energy is relative to antiferromagnetic δ-Mn (lower in r²SCAN than its usual form), ferromagnetic fcc Co (lower in r²SCAN than its usual form), ferromagnetic fcc Ni and hcp Zn."]}, "run_times": {"relaxation_and_ground_state": ["The learned potential PET-OMat, first guess at the structure, which DFT may not use (4 atoms): 14 s on 4 vCPUs (AMD EPYC).", "r²SCAN single point, 11 runs (spin-polarised): from 6 s (4 atoms, 6×6×6 k-mesh) to 50 s (16 atoms, 256 k-points, light settings) on 4 vCPUs (AMD EPYC), summing to 3.8 min.", "r²SCAN single point, 2 runs (16 atoms, spin-polarised): 16 s (500 k-points) and 25 s (256 k-points, light settings) on 16 vCPUs.", "r²SCAN relaxation (4 atoms, 9×9×9 k-mesh, spin-polarised, 5 steps): 11 s on 4 vCPUs (AMD EPYC).", "r²SCAN relaxation, 4 runs (spin-polarised): from 11 s (8 atoms, 500 k-points, 6 steps) to 20 s (16 atoms, 256 k-points, 5 steps) on 16 vCPUs (AMD EPYC), summing to 61 s.", "r²SCAN single point with band energies (4 atoms, 17×17×17 k-mesh, bands at 145 k-points, spin-polarised): 27 s on 4 vCPUs (AMD EPYC).", "Together these used 46 vCPU-minutes."]}}